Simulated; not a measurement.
{"step": "HI* + O* → OH* + I*", "face": "MnP-type RhSi(011)", "about": "Part of a network of reactions for the thermal atomic layer deposition of RhSi on itself. The slab was cut from the crystal at rev-vdW-DF2's lattice (a = 5.570, b = 3.107, c = 6.393 Å), and is 7.0 Å thick, with its lowest 50% of atoms held and Si outermost. In rev-vdW-DF2 it had the lowest surface energy of 38 endings of 9 low-index faces that aren't polar, each in its smallest cell, at chemical potentials midway between those of the film's equilibria with its two neighbouring solids. In rev-vdW-DF2's tests of this slab with Cl, CO and an adatom, a finer k-mesh than the energies' moved an energy of adsorption by up to 0.02 eV (1.2%), and more held layers by 0.05 eV (3.8%), where the percentages are of those energies' mean size. The film is taken to be this form of the crystal, though it may grow in another, or be amorphous.", "method": "Plane-wave PAW DFT in our DFT code. rev-vdW-DF2 made the structures and vibrations, from starts that learned potentials proposed, and r²SCAN+rVV10, optB88-vdW and RPBE are single points on those structures. optB88-vdW is close kin to rev-vdW-DF2, so their agreement shows little, and RPBE has no dispersion, so it binds large fragments too weakly. A star marks what is adsorbed. Each fragment is alone in its cell on a clean face, where a film that grows is crowded and rough. Energies are electronic, with no zero-point energy unless they say so. The slab is Rh48Si48, with its lowest 48 atoms held, in a cell of 1.58 nm² by 22.5 Å, with a dipole correction. Its k-mesh is 2×2 shifted for structures and 2×2 shifted for energies, which are extrapolated from a Gaussian smearing of 0.2 eV. Each energy had a search for lower electronic states. rev-vdW-DF2's also tested for a magnet, and the other methods have spin only where it found one. Wavenumbers are with the slab held still, so by the reduced mass the stretch of a bond to one of its atoms is too low, by up to about half where that atom is much the lighter. Reactants and products are each at their lowest found, and apart, from runs that aren't among those timed here. Atoms count as bonded within 1.22 times the sum of their covalent radii plus 0.1 Å, and hollows of different stacking aren't told apart.", "search": "The learned potential PET-MAD began 36 scans and 80 guesses with the bonds half made, and refined the lowest. DFT tried 1 of the lowest paths, and a lower one may exist. Moves between sites and conformers are taken to be faster than the step. One calculator jumped between all these structures, which is the likely cause of any warning on its trajectory's energy.", "known_errors": ["Against 15 barriers of small molecules on Ru, Rh, Ir and NiAl, derived from measurements (three are those of functionals that match molecular beams, one of them RPBE), the mean absolute error was 0.41 eV (46% of the mean size) in rev-vdW-DF2, 0.50 (55%) in r²SCAN+rVV10, 0.35 (39%) in optB88-vdW and 0.16 (18%) in RPBE. On average rev-vdW-DF2 put the 7 from the gas 0.56 eV (77%) too low, the 5 splittings on the surface 0.29 eV (31%) too low and the 3 recombinations 0.28 eV (22%) too high. In rev-vdW-DF2, 29 differences between them of over 0.2 eV (0.87 on average) were 58% off, and 86% had the right sign. So rev-vdW-DF2 missed our pass mark (0.2 eV and 25%, with differences under 50% off and 85% right in sign). RPBE met it. Trends between faces are barely tested. No measured case had a halogen, a precursor or a large ligand, or was on Mo or a silicide.", "A random 162 steps were searched again on PET-MAD alone, about three times as hard and from another seed. In rev-vdW-DF2 its top was over 0.1 eV lower (about 14% of a typical barrier) in 24, and that much higher in 11. Only 10 of the lower ones were converged saddles that lead to the products, and those were at most 0.5 eV lower.", "As a test of the program alone, VASP made r²SCAN+rVV10 single points on the same structures for 1099 steps of smaller fragments without spin. Its barriers differed from our DFT code's by a mean 0.004 eV (0.6% of their mean size), and by at most 0.03."], "outcome": "On the lowest proposed path DFT found no saddle, and its start relaxed straight to the products. The top is no stationary point: DFT relaxed it with its reacting coordinates held where PET-MAD's path was highest, and with springs on any other bond within the adsorbate that was about to part.", "reaction_energy_eV": {"rev-vdW-DF2": -2.34, "r²SCAN+rVV10": -2.52, "optB88-vdW": -2.28, "RPBE": -2.33, "range": "0.24 eV, 10% of their mean size (0.24 eV without RPBE)", "signs": "agree"}, "in_rev-vdW-DF2": {"apart": {"HI*": "I to 1 Rh", "O*": "O to 1 Rh and 1 Si", "I*": "I to 2 Rh and 1 Si", "OH*": "O to 1 Si"}, "along_the_path": {"top": {"eV_against_the_top_on_the_structures_mesh": 0.0, "parting_I1–H2_Å": 1.6, "forming_H2–O3_Å": 2.55, "bonded": "I to 1 Si; O to 1 Si"}, "after": {"eV_against_the_top_on_the_structures_mesh": -2.31, "parting_I1–H2_Å": 2.81, "forming_H2–O3_Å": 0.98, "bonded": "I to 1 Si; O to 1 Si"}}, "at_the_top": {"bonds_to_the_slab_Å": {"I1–Si(s)": [2.92], "O3–Si(s)": [1.56]}, "own_bonds_Å": {"I1–H2": 1.6}, "bader_charge_e": -1.23, "bader_charges_e": {"I1": 0.13, "H2": 0.02, "O3": -1.38}, "work_function_eV": {"clean": 4.84, "with_it": 4.97}, "largest_move_of_a_slab_atom_Å": 0.37, "wavenumbers_cm-1": "253i 226i 26 49 60 122 144 842 2279", "structure_Å": "I1 0.00 0.00 2.92; H2 -1.28 -0.94 3.15; O3 -3.15 -2.16 1.91; Si(s) -0.52 0.29 0.06; Si(s) -2.98 -2.31 0.37"}}, "notes": ["In optB88-vdW, RPBE the top lies below the reactants or the products, so the barrier is only the rise to the higher of those."], "run_times": ["a search for a fragment's poses with the learned potential PET-MAD (98 atoms): 139 s on 16 vCPUs (AMD EPYC).", "a search for a step's saddles with the learned potential PET-MAD (99 atoms): 1,162 s on 16 vCPUs (AMD EPYC).", "rev-vdW-DF2 search for a saddle and its ends in our DFT code, with the learned potential PET-MAD choosing the steps (99 atoms): 899 s on 16 vCPUs (Intel Xeon).", "rev-vdW-DF2 relaxation of a slab in our DFT code (96 atoms): 34 s on 16 vCPUs (AMD EPYC).", "rev-vdW-DF2 single point on a slab in our DFT code, with a search for lower electronic states, 3 runs (96 to 99 atoms): 20 to 469 s each on 16 vCPUs (AMD EPYC, Intel Xeon).", "r²SCAN+rVV10 single point on a slab in our DFT code, with a search for lower electronic states, 2 runs (96 to 99 atoms): 98 to 143 s each on 16 vCPUs (AMD EPYC).", "optB88-vdW single point on a slab in our DFT code, with a search for lower electronic states, 2 runs (96 to 99 atoms): 34 to 40 s each on 16 vCPUs (AMD EPYC).", "RPBE single point on a slab in our DFT code, with a search for lower electronic states, 2 runs (96 to 99 atoms): 19 to 32 s each on 16 vCPUs (AMD EPYC).", "rev-vdW-DF2 force constants of an adsorbate by finite differences in our DFT code (99 atoms): 292 s on 16 vCPUs (AMD EPYC)."]}